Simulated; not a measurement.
{"formula": "BaSrPd10", "space_group": "Pmmm", "property": "relaxed structure and formation energy", "method": {"name": "r²SCAN", "program": "dft", "known_error": "On alloys and other crystals with few anions or none in our tests, it missed measured formation enthalpies by 0.05 eV per atom and volumes by 1.5% on average. Its competing phases and elements may have used any of our builds. Put on one zero, their energies agreed within 0.13 meV per atom in nine of ten, but about one magnetic run in fifty ended in another state."}, "notes": ["A learned potential took the relaxation's first steps, and DFT finished it. No distortion of lower symmetry was looked for, except any that an order of spins or orbitals brings, so the crystal may be unstable against one.", "The hull is built from a list of measured and predicted phases of these elements, in the same method. Most of those were relaxed by a learned potential and then loosely by DFT, which in a few left the potential's cell as it was.", "In our tests the cohesive energies of 22 transition metals missed by 0.4 eV per atom on average, and a compound carries its elements' errors in proportion.", "The states at the Fermi level are averaged over about 0.1 eV.", "A label such as Pd1 counts that element's sites, in the structure's order.", "The formation energy is relative to bcc Ba, fcc Sr (ferromagnetic in r²SCAN, unlike the real metal; the moments lower that metal by about 8 meV per Sr atom) and fcc Pd (ferromagnetic in r²SCAN, unlike the real metal; the moments lower that metal by about 10 meV per Pd atom).", "Our list of phases has no other structure of this formula, so none was compared."], "values": {"formation_energy_eV_per_atom": -0.372, "energy_above_hull_meV_per_atom": 1, "cohesive_energy_eV_per_atom": 4.11, "band_gap_eV": 0.0, "states_at_fermi_level_per_eV_per_atom": 0.88, "unenhanced_sommerfeld_coefficient_mJ_per_K2_per_mol_of_atoms": 2.07, "density_g_per_cm3": 9.42, "volume_Å3_per_atom": 18.94, "magnetic_order": "none", "dimensions_of_bonding": 3, "is_polar": false, "nearest_neighbours_Å": {"Pd–Pd": 2.68, "Sr–Pd": 3.12, "Ba–Pd": 3.18}, "neighbours": {"Ba": "18 Pd at 3.18 to 3.53 Å", "Sr": "18 Pd at 3.12 to 3.50 Å", "Pd1": "8 Pd (4 at 2.68 and 4 at 2.71 Å) and 4 Sr at 3.50 Å [icosahedron]", "Pd2": "8 Pd (4 at 2.72 and 4 at 2.77 Å) and 4 Ba at 3.50 Å [icosahedron]", "Pd3": "9 Pd (6 at 2.68 to 2.70 and 3 at 3.09 to 3.16 Å), 2 Sr at 3.14 Å and 1 Ba at 3.20 Å", "Pd4": "9 Pd (6 at 2.69 to 2.72 and 3 at 3.16 to 3.24 Å), 1 Sr at 3.12 Å and 2 Ba at 3.18 Å", "Pd5": "8 Pd at 2.69 to 2.77 Å, 2 Sr at 3.48 Å and 2 Ba at 3.53 Å [icosahedron]"}, "lowest_mixture_of_other_formulas": [{"formula": "BaPd5", "space_group": "P6/mmm", "share_of_atoms": 0.5, "formation_energy_eV_per_atom": -0.363, "structure_is_from": "the Materials Project"}, {"formula": "SrPd5", "space_group": "P6/mmm", "share_of_atoms": 0.5, "formation_energy_eV_per_atom": -0.382, "structure_is_from": "the Materials Project"}], "energy_above_that_mixture_meV_per_atom": 1}, "structure": {"cell": {"a": 4.377, "b": 5.472, "c": 9.489}, "sites": [["Ba", "1a", 0, 0, 0], ["Sr", "1g", 0, 0.5, 0.5], ["Pd", "1d", 0.5, 0, 0.5], ["Pd", "1f", 0.5, 0.5, 0], ["Pd", "2q", 0, 0, 0.3369], ["Pd", "2r", 0, 0.5, 0.171], ["Pd", "4v", 0.5, 0.2515, 0.2539]], "relaxed_in": "r²SCAN", "before_relaxation": {"source": "a calculated one from the Alexandria database", "space_group": "Pmmm", "cell": {"a": 4.433, "b": 5.525, "c": 9.584}, "sites": [["Ba", "1a", 0, 0, 0], ["Sr", "1g", 0, 0.5, 0.5], ["Pd", "1d", 0.5, 0, 0.5], ["Pd", "1f", 0.5, 0.5, 0], ["Pd", "2q", 0, 0, 0.3378], ["Pd", "2r", 0, 0.5, 0.1715], ["Pd", "4v", 0.5, 0.2515, 0.2538]]}}, "notes_on_the_results": {"notes": ["The relaxed crystal is itself among the listed phases, one from Alexandria.", "No lower state came from starting with parallel or opposed spins."]}, "run_times": {"relaxation_and_ground_state": ["The learned potential PET-MAD, first guess at the structure, which DFT may not use (12 atoms): 11 s on 4 vCPUs (AMD EPYC).", "r²SCAN single point, 12 runs (12 atoms): from 17 s to 57 s (both of those: 144 k-points, spin-polarised, light settings) on 4 vCPUs, summing to 7.3 min.", "r²SCAN single point, 2 runs (12 atoms): 9 s (392 k-points) and 18 s (144 k-points, spin-polarised, light settings) on 16 vCPUs.", "r²SCAN relaxation, 2 runs (12 atoms, 4 steps): 12 s (180 k-points) and 17 s (392 k-points) on 16 vCPUs (AMD EPYC).", "r²SCAN single point with band energies (12 atoms, 210 k-points, bands at 192 k-points): 16 s on 16 vCPUs (AMD EPYC).", "Together these used 49 vCPU-minutes."]}}